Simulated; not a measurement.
{"formula": "SrYAgCl6", "space_group": "P-31c", "property": "electric field gradients and quadrupole couplings", "method": {"name": "r²SCAN+rVV10", "program": "dft", "known_error": "In our tests on 74 crystals, 83 quadrupole couplings of various elements lay typically 10% from the measured ones, and within 25% four times in five, though small ones can be far off."}, "notes": ["The gradients are for atoms at rest. Vzz is the tensor's principal value of largest size. A coupling is the size of eQVzz/h, for the isotope's tabulated quadrupole moment Q (Stone, IAEA, INDC(NDS)-0833, 2021).", "The remaining notes are on the crystal's structure and ground state.", "r²SCAN+rVV10 puts Cu's and Ag's filled d levels too high, so such a compound's gap is typically 1 to 2 eV too narrow, and can close."], "values": {"sites": {"Ag": {"Vzz_1e21_V_per_m2": 0.32, "asymmetry": 0.0}, "Sr": {"Vzz_1e21_V_per_m2": 0.166, "asymmetry": 0.0, "isotope": "87Sr", "quadrupole_coupling_size_MHz": 1.22, "highest_NQR_line_MHz": 0.204}, "Y": {"Vzz_1e21_V_per_m2": -0.36, "asymmetry": 0.0}, "Cl": {"Vzz_1e21_V_per_m2": -4.85, "asymmetry": 0.46, "Vzz_axis": "at 84° to its shortest bond (to Y)", "isotope": "35Cl", "quadrupole_coupling_size_MHz": 9.58, "highest_NQR_line_MHz": 4.96}}}, "structure": {"cell": {"a": 6.811, "c": 12.606}, "sites": [["Ag", "2c", "1/3", "2/3", 0.25], ["Sr", "2b", 0, 0, 0], ["Y", "2d", "2/3", "1/3", 0.25], ["Cl", "12i", 0.0112, 0.3559, 0.6291]], "relaxed_in": "r²SCAN+rVV10", "starting_structure": "a calculated one from the Alexandria database"}, "ground_state": {"method": "r²SCAN+rVV10", "program": "dft", "energy_above_hull_meV_per_atom": 35, "magnetic_order": "none"}, "notes_on_the_results": {"notes": ["By Löwdin's projections, Cl's p orbital along the axis of Vzz holds 1.89 electrons, and the two across it 1.81 each on average. These counts move charge from anions to cations, so they compare only between sites with like neighbours, and to about 0.03 electron. In our tests an imbalance of under 0.2 electron followed the gradient poorly."]}, "run_times": {"this_property": ["r²SCAN+rVV10 single point with electric field gradients (18 atoms, 75 k-points): 20 s on 4 vCPUs (AMD EPYC).", "r²SCAN+rVV10 single point (18 atoms, 75 k-points): 34 s on 4 vCPUs (Intel Xeon).", "Together these used 3.6 vCPU-minutes."]}}